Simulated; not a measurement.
{"property": "hyperfine couplings of a paramagnetic defect, as ESR and ENDOR would see them", "host": "β-Si₃N₄", "formula": "Si3N4", "defect": "an interstitial Fe", "symbol": "Fe_i", "charge": 0, "spin_S": "1", "method": "Every coupling is calculated by DFT, and not measured, in the plane-wave PAW program VASP 6.6.1 (a patched build), with the tensors as in Szász, Hornos, Marsman and Gali (Phys. Rev. B 88, 075202). Each is under its method's name: the screened hybrid HSE06; DD-PBE0, an unscreened hybrid with a share of 1/ε∞ = 0.248 of exact exchange (with ε∞ from r²SCAN in our DFT code); the meta-GGA r²SCAN; or the GGA PBEsol. With less exact exchange a trapped carrier tends to spread further. The cell has 168 sites, on r²SCAN's lattice from our DFT code, with the Γ point alone, a cutoff of 400 eV and the PAW files Fe_pv, N and Si_GW. The starting structure and the spin came from an earlier search over sites, shapes and spins, in r²SCAN and HSE06 in our DFT code. HSE06 relaxed it at that spin, aiming at forces under 0.05 eV/Å. Each method was then made self-consistent at that one structure and spin, from HSE06's orbitals. The contact term includes VASP's perturbative term for the core's polarisation at Fe and N, which VASP finds with a GGA's potential in every method. It leaves out the frozen core's polarisation at Si. No zero-field splitting is given, since this method can't give one for spins on heavier atoms or on separate anions. The calculation is scalar-relativistic, with no spin–orbit coupling, and so has no g shift and no orbital term. It has no vibrations either. Nuclear spins, moments and abundances are from EasySpin's table, after Stone (IAEA INDC(NDS)-0658 and 0650).", "lab_check": "For transition-metal guests' own nuclei, the method missed its check against 28 measured couplings: HSE06's median error in a coupling's size was 39%, with 8 within 30%. DD-PBE0's was 39%, r²SCAN's 51% and PBEsol's 48%. Even the 16 d³ and d⁵ ions of V to Fe, which have little orbital moment, were all too small in size in HSE06, by 30 to 57%. The 5 d⁷ and d⁸ ions of Co, Ni and Cu, whose orbital term is left out, were all too large, by 15 to 216%. For nuclei other than transition-metal guests' own, the method passed its check against 73 measured couplings of 45 centres: HSE06's median error in a coupling's size was 7%, with 65 within 30%. DD-PBE0's was 7%, r²SCAN's 10% and PBEsol's 19%. HSE06's median error in 16 measured quadrupole couplings' sizes was 8%, and 58 of 71 centres had the point group of their source's model. Signs weren't checked, and many of the measured values were read from abstracts or from others' tables. Another 8 measured centres have no finished calculation.", "known_error": "In tests in HSE06 on a few centres, the largest coupling of the atom with the most spin changed by up to 7% in a cell twice as large (5 centres, in SiC, AlN, Si₃N₄ and HfO₂), by up to 3% with a higher cutoff and finer grids (9 centres), and by under 1% when relaxed further (10). In the first two of those tests, weaker couplings changed by up to 11% and 6%. All of those were at the Γ point. For five more centres in smaller cells of InGaZnO₄, In₂O₃ and ZnO, three of them at a mean-value point, the higher cutoff and finer grids changed none by over 4%. In narrower gaps the spin reaches further, and the errors are larger: for Se⁺ in Si, in PBEsol, 512 sites on a mesh changed the nearest Si's coupling by about 20%, and a weaker one by over a factor of two. Each PAW file was tested on a few small radicals or free ions, against all-electron X2C in PySCF in the same functional, with the coupling's operator by our own code. Each isotope below has VASP's error in a for the worst test with s-like spin, and for the worst with pure p or d spin, whose a comes from polarisation alone, where there was such a test. Those errors are percentages of the all-electron HSE06 value, and a positive one lies on the side away from zero. With p or d spin, much of r²SCAN's and PBEsol's difference from HSE06 in a is this error in the core's treatment, so b and the atoms' spins compare the functionals more fairly. The field gradients weren't tested in that way. Quadrupole couplings of B, Zn, Ga, Ge and In may be somewhat off. Searching 47 defects again, with three times the random moves, found a state that was over 0.1 eV lower at 5 of their 154 stable charges (3%), all in oxides.", "definitions": "Couplings are for H = S·A·I, with the state's whole spin S, and include the sign of the isotope's magnetic moment. The isotropic part a is the contact term. The axial part b is half of the dipolar principal value of largest size, so an axial tensor has a + 2b along its axis and a − b across it. At g = 2, 28.0 MHz splits a line by 1 mT. Vzz is the electric field gradient's principal value of largest size, and η is |Vxx − Vyy|/|Vzz|. In the methods other than HSE06, b and Vzz are from the principal values whose axes lie nearest to HSE06's. An atom's spin is the net spin, in electrons, of all the space that is nearer to it than to any other atom, so a vacancy's is shared among its neighbours. The parts by angular momentum are those within its PAW sphere, which misses much of a diffuse orbital and can take in some of a neighbour's. Places are in Å from the defect's middle. They and the axes are in the Cartesian frame of the primitive cell below. A small v is a vacancy.", "notes": ["Spin lies in the d shell of Fe. Except in high-spin d⁵ and octahedral d³, the missing orbital term can change its couplings by up to a factor of three, or even their sign.", "A list of an atom's neighbours stops at twelve, so more can lie within its range of lengths."], "structure_in_HSE06": {"in_words": "One Fe lies between the sites, with 6 N at 2.47 to 2.48 Å and 6 Si at 2.77 Å.", "atoms_as_element_x_y_z_spin": ["Fe 0.00 0.00 0.00 2.27"]}, "spin_on_all_atoms_by_element": {"HSE06": {"Fe": 2.27, "N": -0.12, "Si": -0.15}, "DD-PBE0": {"Fe": 2.26, "N": -0.12, "Si": -0.14}, "r²SCAN": {"Fe": 2.19, "N": -0.06, "Si": -0.13}, "PBEsol": {"Fe": 2.15, "N": -0.02, "Si": -0.13}}, "isotopes": {"⁵⁷Fe": {"I": "1/2", "γ/2π_MHz/T": 1.379, "natural_abundance_percent": 2.119, "tests_on_radicals": {"with pure d spin": {"all_electron_a_in_HSE06_MHz": -40.0, "VASP's_error_percent": {"HSE06": -3, "r²SCAN": 23, "PBEsol": 2}}}}, "²⁹Si": {"I": "1/2", "γ/2π_MHz/T": -8.465, "natural_abundance_percent": 4.6832, "tests_on_radicals": {"with s-like spin": {"all_electron_a_in_HSE06_MHz": -416, "VASP's_error_percent": {"HSE06": 1, "r²SCAN": -5, "PBEsol": 2}}, "with pure p spin": {"all_electron_a_in_HSE06_MHz": -145, "VASP's_error_percent": {"HSE06": 3, "r²SCAN": -15, "PBEsol": 8}}, "VASP's_error_in_b_in_HSE06_percent": -1}}, "¹⁴N": {"I": "1", "γ/2π_MHz/T": 3.078, "Q_barn": 0.02044, "natural_abundance_percent": 99.632, "tests_on_radicals": {"with s-like spin": {"all_electron_a_in_HSE06_MHz": 127, "VASP's_error_percent": {"HSE06": 2, "r²SCAN": 13, "PBEsol": 5}}, "with pure p spin": {"all_electron_a_in_HSE06_MHz": 26.2, "VASP's_error_percent": {"HSE06": 6, "r²SCAN": 67, "PBEsol": 22}}, "VASP's_error_in_b_in_HSE06_percent": 3}}}, "about_the_shells": "No symmetry was imposed on the runs. The approximate point group has those of the crystal's operations that keep the nearby atoms within 0.07 Å (0.2 Å in a flexible network, if its bonds match), and the main spins and their couplings within 15%, in HSE06 or on a mesh if one was run. Spins and tensors are averaged over it, since the supercell and its k-point often have less symmetry than the defect. Where they split like nuclei by more than that, the group found is too low. A shell is the nuclei of one element that lie about as far from the defect's middle and whose principal values match within about 5% of the largest, by symmetry or by chance. Its values are their mean, and its place, neighbours and axis are those of one of them. Only the defect's own atoms, those with the most spin and the most strongly coupled are given, and none that lies nearly as close to the defect's image in the next cell. The values are for one frozen structure, whose spin can be gathered on fewer atoms than ESR finds. A real centre that hops or tunnels between like distortions shows their average, and one on another of the host's sites may differ.", "approximate_point_group": "S6", "shells": [{"nucleus": "⁵⁷Fe", "count": 1, "role": "the defect's own and the one with the most spin in HSE06", "place_Å": "0.00 0.00 0.00", "neighbours": "6 N at 2.47 to 2.48 Å and 6 Si at 2.77 Å", "spin_on_each_atom": {"HSE06": 2.266, "DD-PBE0": 2.26, "r²SCAN": 2.188, "PBEsol": 2.151}, "spin_in_its_sphere_in_HSE06": {"s": -0.042, "p": 0.004, "d": 2.384}, "isotropic_a_MHz": {"HSE06": -83.9, "DD-PBE0": -83.5, "r²SCAN": -63.9, "PBEsol": -49.2}, "core's_part_of_a_in_HSE06_MHz": -39.0, "axial_b_MHz": {"HSE06": -1.21, "DD-PBE0": -1.26, "r²SCAN": -1.6, "PBEsol": -3.13}, "principal_values_in_HSE06_MHz": [-86.3, -82.7, -82.7], "axis_of_b_in_HSE06": "0.00 0.00 1.00"}, {"nucleus": "²⁹Si", "count": 6, "place_Å": "-2.21 -1.51 2.19", "from_the_nearest_atom_with_the_most_spin_Å": 3.46, "neighbours": "4 N at 1.73 to 1.74 Å", "spin_on_each_atom": {"HSE06": -0.004, "DD-PBE0": -0.004, "r²SCAN": -0.003, "PBEsol": -0.003}, "spin_in_its_sphere_in_HSE06": {"s": -0.001}, "isotropic_a_MHz": {"HSE06": 3.88, "DD-PBE0": 3.81, "r²SCAN": 3.74, "PBEsol": 3.93}, "axial_b_MHz": {"HSE06": -0.47, "DD-PBE0": -0.47, "r²SCAN": -0.46, "PBEsol": -0.46}, "principal_values_in_HSE06_MHz": [4.44, 4.27, 2.95], "axis_of_b_in_HSE06": "0.61 0.53 -0.58"}, {"nucleus": "¹⁴N", "count": 6, "place_Å": "1.36 1.93 -0.74", "from_the_nearest_atom_with_the_most_spin_Å": 2.48, "neighbours": "3 Si at 1.74 to 1.75 Å", "spin_on_each_atom": {"HSE06": 0.002, "DD-PBE0": 0.002, "r²SCAN": 0.007, "PBEsol": 0.011}, "spin_in_its_sphere_in_HSE06": {"s": 0.001, "p": 0.006}, "isotropic_a_MHz": {"HSE06": 1.98, "DD-PBE0": 2.0, "r²SCAN": 2.43, "PBEsol": 2.63}, "core's_part_of_a_in_HSE06_MHz": -0.23, "axial_b_MHz": {"HSE06": 0.71, "DD-PBE0": 0.71, "r²SCAN": 0.72, "PBEsol": 0.77}, "principal_values_in_HSE06_MHz": [3.39, 1.29, 1.24], "axis_of_b_in_HSE06": "0.57 0.76 -0.31", "quadrupole_coupling_eQVzz/h_MHz": {"HSE06": -1.74, "DD-PBE0": -1.74, "r²SCAN": -1.66, "PBEsol": -1.46}, "η_in_HSE06": 0.17}, {"nucleus": "²⁹Si", "count": 6, "place_Å": "-0.22 2.66 -0.75", "from_the_nearest_atom_with_the_most_spin_Å": 2.77, "neighbours": "4 N at 1.73 to 1.75 Å", "spin_on_each_atom": {"HSE06": -0.017, "DD-PBE0": -0.017, "r²SCAN": -0.015, "PBEsol": -0.014}, "spin_in_its_sphere_in_HSE06": {"p": -0.004, "d": -0.003}, "isotropic_a_MHz": {"HSE06": 1.57, "DD-PBE0": 1.51, "r²SCAN": 2.43, "PBEsol": 2.57}, "axial_b_MHz": {"HSE06": -0.47, "DD-PBE0": -0.47, "r²SCAN": -0.45, "PBEsol": -0.46}, "principal_values_in_HSE06_MHz": [2.17, 1.92, 0.63], "axis_of_b_in_HSE06": "-0.29 0.73 -0.62"}, {"nucleus": "¹⁴N", "count": 6, "place_Å": "-1.04 2.22 -2.21", "from_the_nearest_atom_with_the_most_spin_Å": 3.3, "neighbours": "3 Si at 1.73 Å", "spin_on_each_atom": {"HSE06": -0.016, "DD-PBE0": -0.016, "r²SCAN": -0.012, "PBEsol": -0.011}, "spin_in_its_sphere_in_HSE06": {"s": -0.001, "p": -0.002}, "isotropic_a_MHz": {"HSE06": -2.04, "DD-PBE0": -2.02, "r²SCAN": -1.89, "PBEsol": -1.72}, "core's_part_of_a_in_HSE06_MHz": 0.04, "axial_b_MHz": {"HSE06": 0.1, "DD-PBE0": 0.1, "r²SCAN": 0.11, "PBEsol": 0.13}, "principal_values_in_HSE06_MHz": [-2.16, -2.13, -1.83], "axis_of_b_in_HSE06": "0.28 -0.49 0.82", "quadrupole_coupling_eQVzz/h_MHz": {"HSE06": -2.38, "DD-PBE0": -2.38, "r²SCAN": -2.31, "PBEsol": -2.19}, "η_in_HSE06": 0.1}, {"nucleus": "²⁹Si", "count": 6, "place_Å": "-0.21 2.68 -3.65", "from_the_nearest_atom_with_the_most_spin_Å": 4.53, "neighbours": "4 N at 1.73 to 1.74 Å", "spin_on_each_atom": {"HSE06": -0.002, "DD-PBE0": -0.002, "r²SCAN": -0.002, "PBEsol": -0.002}, "spin_in_its_sphere_in_HSE06": {"p": -0.001}, "isotropic_a_MHz": {"HSE06": 0.78, "DD-PBE0": 0.75, "r²SCAN": 0.89, "PBEsol": 0.91}, "axial_b_MHz": {"HSE06": -0.24, "DD-PBE0": -0.23, "r²SCAN": -0.23, "PBEsol": -0.24}, "principal_values_in_HSE06_MHz": [1.22, 0.81, 0.31]}, {"nucleus": "¹⁴N", "count": 6, "place_Å": "0.00 4.38 -0.73", "from_the_nearest_atom_with_the_most_spin_Å": 4.44, "neighbours": "3 Si at 1.73 Å", "spin_on_each_atom": {"HSE06": -0.001, "DD-PBE0": -0.001, "r²SCAN": -0.001, "PBEsol": 0.0}, "isotropic_a_MHz": {"HSE06": -0.54, "DD-PBE0": -0.53, "r²SCAN": -0.48, "PBEsol": -0.48}, "core's_part_of_a_in_HSE06_MHz": 0.0, "axial_b_MHz": {"HSE06": 0.06, "DD-PBE0": 0.06, "r²SCAN": 0.06, "PBEsol": 0.06}, "principal_values_in_HSE06_MHz": [-0.61, -0.59, -0.43], "axis_of_b_in_HSE06": "-0.02 0.99 -0.13", "quadrupole_coupling_eQVzz/h_MHz": {"HSE06": -2.39, "DD-PBE0": -2.4, "r²SCAN": -2.37, "PBEsol": -2.22}, "η_in_HSE06": 0.03}, {"nucleus": "²⁹Si", "count": 6, "place_Å": "-2.42 1.15 -5.09", "from_the_nearest_atom_with_the_most_spin_Å": 5.76, "neighbours": "4 N at 1.73 to 1.74 Å", "spin_on_each_atom": {"HSE06": -0.001, "DD-PBE0": -0.001, "r²SCAN": -0.001, "PBEsol": -0.001}, "isotropic_a_MHz": {"HSE06": 0.41, "DD-PBE0": 0.39, "r²SCAN": 0.54, "PBEsol": 0.65}, "axial_b_MHz": {"HSE06": -0.09, "DD-PBE0": -0.09, "r²SCAN": -0.09, "PBEsol": -0.09}, "principal_values_in_HSE06_MHz": [0.53, 0.46, 0.24], "axis_of_b_in_HSE06": "0.41 -0.06 0.91"}], "agreement_between_methods": {"about": "Each is against HSE06. The overlap is 1 − Σ|s − s′|/Σ(|s| + |s′|) over all atoms, and is 1 where their spins are the same. The counts and the mean are over the shells above that have a principal value of 5 MHz or more in HSE06, and the mean is of the changes' sizes, in the principal value whose axis lies nearest to that of HSE06's largest. DD-PBE0 has nearly HSE06's share of exact exchange in this host, so their agreement is little test.", "DD-PBE0": {"overlap_of_the_atoms'_spins": 1.0, "shells_with_the_same_sign_of_a": "1 of 1", "mean_change_in_the_largest_principal_value_percent": 0}, "r²SCAN": {"overlap_of_the_atoms'_spins": 0.97, "shells_with_the_same_sign_of_a": "1 of 1", "mean_change_in_the_largest_principal_value_percent": 22}, "PBEsol": {"overlap_of_the_atoms'_spins": 0.95, "shells_with_the_same_sign_of_a": "1 of 1", "mean_change_in_the_largest_principal_value_percent": 36}}, "host_crystal": {"space_group": "P6_3/m", "primitive_cell_Å": ["0.0000 0.0000 -2.9061", "3.8027 -6.5865 0.0000", "-7.6055 0.0000 0.0000"], "supercell_matrix": [[0, 2, 1], [0, 1, -1], [-4, -1, 0]], "nearest_image_Å": 13.2}, "run_times": ["a rough start in PBEsol or PBEsol+U, an HSE06 relaxation, and the couplings in HSE06 and then in the three other methods, in VASP (169 atoms): 4,337 s on 16 vCPUs (AMD EPYC)."]}